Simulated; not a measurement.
{"formula": "MgZn2Sb2", "space_group": "P-3m1", "property": "plasma frequency and Fermi velocity", "method": {"name": "r²SCAN", "program": "The DFT code and BoltzTraP2 26.3.1", "known_error": "In our tests on 28 metals, its plasma frequencies missed the measured ones by 13% in the median and were mostly too high, most of all in the magnets Fe and FeSn, at 1.7 and 2.6 times the measured."}, "notes": ["BoltzTraP2 interpolated the bands from 523 irreducible k-points. The sums over the Fermi surface are at 300 K, without spin–orbit coupling. The plasma frequency is Drude's, unscreened. All electrons are taken to have one mean free path λ, which isn't calculated. Correlations that make electrons heavier are left out."], "structure": {"cell": {"a": 4.333, "c": 7.209}, "sites": [["Mg", "1a", 0, 0, 0], ["Zn", "2d", "1/3", "2/3", 0.3802], ["Sb", "2d", "1/3", "2/3", 0.762]], "relaxed_in": "r²SCAN", "starting_structure": "a calculated one from the Materials Project"}, "values": {"plasma_frequency_eV": 1.85, "rms_fermi_velocity_1e5_m_per_s": 5.23, "resistivity_times_mean_free_path_1e-16_ohm_m2": 82.1, "lowest_plasma_frequency_eV": 1.78, "highest_plasma_frequency_eV": 1.89, "resistivity_times_mean_free_path_along_best_axis_1e-16_ohm_m2": 78.5, "resistivity_times_mean_free_path_along_worst_axis_1e-16_ohm_m2": 90.4}, "ground_state": {"method": "r²SCAN", "program": "dft", "energy_above_hull_meV_per_atom": 20, "magnetic_order": "none"}, "notes_on_the_results": {"notes": ["The plasma frequency is 1.89 eV in the ab plane and 1.78 along c, with a root mean square of 1.85. On their own k-mesh, these sums have 0.11 states per eV and atom at the Fermi level.", "The resistivity times λ is 78.5 × 10⁻¹⁶ Ω m² in the ab plane and 90.4 along c, with a harmonic mean of 82.1."]}, "run_times": {"this_property": ["r²SCAN single point with band energies, 4 runs (5 atoms, 450 k-points): from 14 s (bands at 82 k-points) to 27 s (bands at 320 k-points) on 4 vCPUs (AMD EPYC), summing to 81 s.", "r²SCAN single point with band energies (5 atoms, 450 k-points, bands at 523 k-points): 9 s on 16 vCPUs (AMD EPYC).", "BoltzTraP2, band interpolation and Boltzmann transport, 3 runs (5 atoms, 4 bands): from 6 s (82 irreducible k-points) to 8 s (211 irreducible k-points) on 4 vCPUs (AMD EPYC), summing to 20 s.", "Together these used 9.1 vCPU-minutes."]}}